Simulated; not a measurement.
{"formula": "RhPb", "space_group": "P6/mmm", "property": "Bader charges", "method": {"name": "r²SCAN, with Bader's analysis of the density", "program": "our DFT code", "known_error": "In our tests on over 100 crystals, our DFT code's and VASP's mean charges of an element differed by 0.01 e in the median, and by about 0.3 e at most, in perchlorates, where our DFT code's match a calculation with all the electrons."}, "notes": ["Sites are numbered by element in the order of the structure's list, and are given only where an element's atoms differ by 0.05 e or more.", "A Bader charge is not an oxidation state: in a salt it's usually smaller, and in an alloy it also counts how the atoms share the space.", "Our own script averages the atoms' charges, and gives any maximum of the density on a bond between two like atoms of a non-metal or metalloid to those atoms.", "Electrons between the atoms, as in an electride, count as an atom's unless the density has a maximum there.", "The values leave out spin–orbit coupling.", "The remaining notes are on the crystal's structure and ground state.", "A real form can lie above another if it is made at high pressure or temperature. DFT can also misrank two forms, as r²SCAN puts rutile above anatase, and hcp Co above bcc."], "caution": "The crystal's structure or ground state is in some doubt; see the notes after the results.", "values": {"mean_charges_e": {"Rh": -0.42, "Pb": 0.42}, "charges_of_unlike_sites_e": {"Pb1": 0.47, "Pb2": 0.39}, "mean_basin_volumes_Å3": {"Rh": 18.0, "Pb": 23.9}}, "structure": {"cell": {"a": 5.705, "c": 4.458}, "sites": [["Rh", "3f", 0.5, 0, 0], ["Pb", "1a", 0, 0, 0], ["Pb", "2d", "1/3", "2/3", 0.5]], "relaxed_in": "r²SCAN", "starting_structure": "a measured one from the Crystallography Open Database"}, "ground_state": {"method": "r²SCAN", "program": "our DFT code", "energy_above_hull_meV_per_atom": 9, "magnetic_order": "none"}, "notes_on_the_results": {"notes": ["The remaining notes are on the crystal's structure and ground state.", "The crystal lies 9 meV per atom above another structure of this formula, one from our own calculations in space group P-62m."]}, "run_times": {"this_property": ["Our DFT code, r²SCAN single point with Bader charges (6 atoms, 891 k-points): 10 s on 4 vCPUs (AMD EPYC)."]}}